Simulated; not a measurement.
{"formula": "Sc3TaN4", "space_group": "Cmmm", "property": "band gap", "method": {"name": "HSE06, without phonons or spin–orbit coupling, but for the values that name the coupling", "program": "dft", "known_error": "In our tests HSE06 closed several narrow gaps, of up to 0.3 eV, and an optical one of 0.75 eV. A zero can also be false where the real crystal has a lower symmetry."}, "notes": ["The calculation keeps the crystal's symmetry, so it could miss a gap that needs orbitals or charges to order, or atoms to pair."], "structure": {"cell": {"a": 6.318, "b": 8.891, "c": 3.138}, "sites": [["Sc", "2a", 0, 0, 0], ["Sc", "4f", 0.25, 0.25, 0.5], ["Ta", "2b", 0.5, 0, 0], ["N", "4h", 0.2576, 0, 0.5], ["N", "4i", 0, 0.2563, 0]], "relaxed_in": "r²SCAN", "starting_structure": "a calculated one from the Alexandria database"}, "values": {"band_gap_eV": 0.0, "band_gap_with_spin_orbit_eV": 0.0}, "ground_state": {"method": "r²SCAN", "program": "dft", "energy_above_hull_meV_per_atom": 35, "band_gap_eV": 0.0, "band_gap_with_spin_orbit_eV": 0.0, "magnetic_order": "none"}, "notes_on_the_results": {"notes": ["When HSE06 is made self-consistent with spin–orbit coupling, there is still no gap."]}, "run_times": {"this_property": ["HSE06 single point with band energies (8 atoms, 225 k-points, bands at 6 k-points): 46 s on 16 vCPUs (AMD EPYC).", "HSE06 single point (8 atoms, 225 k-points): 18 s on 16 vCPUs (AMD EPYC).", "r²SCAN+SOC single point with band energies (8 atoms, 324 k-points, with a search for the band edges over many further k-points): 10 s on 16 vCPUs (AMD EPYC).", "HSE06+SOC single point with band energies (8 atoms, 225 k-points, bands at 3 k-points): 5.3 min on 16 vCPUs (AMD EPYC).", "Together these used 1.8 vCPU-hours."]}}